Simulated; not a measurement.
{"formula": "NbMnCo2", "space_group": "Fm-3m", "property": "magnetic ground state among collinear orders", "method": {"name": "r²SCAN", "program": "dft", "known_error": "On metals of V to Ni other than oxides and halides in our tests, it told rightly whether a magnet has a net moment or is an antiferromagnet in 82 of 96, made strong magnets' net moments 14% too large on average, and gave moments to 13 of 22 that have no magnetic order. Its competing phases and elements may have used any of our builds. Put on one zero, their energies agreed within 0.13 meV per atom in nine of ten, but about one magnetic run in fifty ended in another state."}, "notes": ["The moments are spins alone, and a site's is that within a sphere whose radius is about 0.4 of its atom's shortest bond.", "The polarisation is averaged over about 0.1 eV.", "Moments that are too large can reverse the polarisation's sign, as they do in iron.", "In our tests r²SCAN made most magnetic metals' net moments too large, a few by over half. A weak moment can be several times too large, and even a large one may not be real."], "caution": "Some of these results are doubtful; see the notes after them.", "structure": {"cell": {"a": 5.963}, "sites": [["Nb", "4a", 0, 0, 0], ["Mn", "4b", 0.5, 0.5, 0.5], ["Co", "8c", 0.25, 0.25, 0.25]], "relaxed_in": "r²SCAN", "starting_structure": "a calculated one from the Alexandria database"}, "values": {"magnetic_order": "ferromagnetic", "kind_of_order_is_decided_in_this_method": true, "net_moment_μB_per_formula_unit": 6.04, "magnetisation_T": 1.33, "site_moments_μB": {"Nb": -0.21, "Mn": 3.57, "Co": 1.47}, "spin_polarisation_at_fermi_level_percent": 87, "list_of_orders": [{"order": "parallel spins", "energy_meV_per_magnetic_atom": 0}, {"order": "spins opposed in 1/4 of the Co–Mn pairs at 2.58 Å and 1/3 of the Co–Co pairs at 2.98 Å", "energy_meV_per_magnetic_atom": 101}, {"order": "spins opposed in 1/4 of the Co–Mn pairs at 2.58 Å and half of the Co–Co pairs at 2.98 Å", "energy_meV_per_magnetic_atom": 102}]}, "ground_state": {"method": "r²SCAN", "program": "dft", "energy_above_hull_meV_per_atom": 0}, "notes_on_the_results": {"notes": ["By their coarse meshes of k-points, the list's energies can be several meV off.", "This is the lowest state found from eight collinear starts. The list's distances and energies, per Mn or Co atom, are from rougher runs with fewer k-points, on the structure relaxed from parallel spins. With the two compared states relaxed and with the full k-points, the best other state (spins opposed in 1/4 of the Co–Mn pairs at 2.58 Å and half of Co–Co at 2.98 Å) lies 100 meV per Mn or Co atom higher. The list leaves out further states, from +188 up."]}}